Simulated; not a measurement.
{"formula": "CoI2", "space_group": "P-3m1", "property": "lattice thermal conductivity", "of": {"temperature_K": 300}, "method": {"name": "the phonons' Boltzmann equation with three-phonon, four-phonon and isotope scattering but none by spins, and wave-like tunnelling between branches, on forces from r²SCAN+U+rVV10", "program": "The DFT code, phono3py 4.13 and FourPhonon 1.3, with our own scripts for the force constants", "known_error": "In our test of r²SCAN+rVV10 near 300 K on 14 crystals of layers or chains, and none of molecules, it was typically a factor of 1.4 from the measured value, and mostly too high. None of those was a metal or a magnet, or held hydrogen."}, "notes": ["The conductivity is a mean over directions, for the perfect lattice as it is at 0 K, whether or not that survives to this temperature.", "The force constants were fitted to the forces in 92 randomly displaced supercells, with Born charges found by perturbation theory with PBEsol+U, on the crystal as relaxed in that, with a U of 3.32 eV on Co.", "Across weak bonds the value is the least sure: in three layered crystals, other random supercells moved it by 11 to 24%, and the ratio of the best direction to the worst by up to 37%.", "The forces are those of the antiferromagnetic state that was calculated, at 0 K. Heat that the spins carry is left out, and so is their scattering of phonons. That scattering would lower the lattice's part, above all where the spins are disordered. In our test at 300 K, MnF₂, MnO and MnTe, and NiO and Fe₂O₃ with a U, came out at 0.7 to 1.4 times their measured conductivities, but Cr₂O₃ at 3.4 times.", "The strongest bonds set the cubic forces' share, which says little of a loosely held atom.", "The carriers' medians are weighted by the heat that each mode carries, and that of the free path needn't be the product of the other two. These medians follow whichever modes still carry the heat, so more scattering can raise them.", "The carriers' speed along a direction is only its part that way, and the figures that name no direction are of the mean.", "Branches are counted from the lowest at each wavevector.", "The phonons' mesh has 5,733 wavevectors, and a listed mode's share of the heat is that of all its equivalent wavevectors together. The modes nearest Γ also stand for the longer waves that the mesh misses, so their shares, and those of the lowest frequencies, depend on the mesh.", "Tunnelling between branches is in the conductivity, and is left out of the shares of the heat and of the medians.", "The heat capacity and the diffusivity too are the vibrations' alone.", "Wavevectors q are in the reciprocal axes of the conventional cell.", "The values leave out spin–orbit coupling.", "The remaining notes are on the crystal's structure and ground state.", "In our tests on five chlorides and bromides, the gap in r²SCAN with a U was up to 1.5 eV too narrow.", "With spin–orbit coupling a gap in r²SCAN+U+rVV10 is usually too narrow, so it needn't be nearer the real one than the gap without.", "r²SCAN+U+rVV10 can choose the wrong magnetic order, or give one to a crystal that really has none."], "caution": "Some of these results are doubtful; see the notes after them.", "values": {"conductivity_W_per_m_K": 2.2, "conductivity_by_axis_W_per_m_K": {"a": 2.9, "b": 2.9, "c": 0.63}, "isotopically_pure_conductivity_W_per_m_K": 2.2, "conductivity_in_100_nm_grains_W_per_m_K": 1.8, "conductivity_by_axis_within_one_100_nm_grain_W_per_m_K": {"a": 2.4, "b": 2.4, "c": 0.39}, "frequency_below_which_heat_is_carried_in_100_nm_grains_cm-1": {"50%": 52, "90%": 88}, "percent_of_heat_by_the_lowest_three_branches_in_100_nm_grains": 84, "lattice_thermal_diffusivity_mm2_per_s": 1.7, "isochoric_heat_capacity_MJ_per_m3_K": 1.29, "heat_carriers": {"median_free_path_nm": 13, "median_speed_km_per_s": 1.6, "median_lifetime_ps": 6.3, "percent_of_heat_capacity_that_carries_half_the_heat": 4.6}, "heat_carriers_along_the_best_direction": {"median_speed_km_per_s": 1.4, "median_lifetime_ps": 5.8, "percent_of_heat_capacity_that_carries_half_the_heat": 3.5}, "heat_carriers_along_the_worst_direction": {"median_speed_km_per_s": 1.2, "median_lifetime_ps": 29, "percent_of_heat_capacity_that_carries_half_the_heat": 0.17}, "frequency_below_which_heat_is_carried_cm-1": {"50%": 45, "90%": 83}, "percent_of_heat_by_frequency_cm-1": {"0 to 10": 8, "10 to 20": 13, "20 to 30": 12, "30 to 40": 12, "40 to 50": 10, "50 to 60": 15, "60 to 70": 11, "70 to 80": 7, "80 to 90": 5, "90 to 100": 3, "over 100": 4}, "percent_of_heat_by_branch": {"1": 26, "2": 29, "3": 32, "4": 7, "5": 3, "6": 1, "7 to 9": 3}, "modes_that_carry_the_most_heat": [{"branch": 3, "at": "q = (1/21, 0, 0)", "equivalent_wavevectors": 6, "frequency_cm-1": 15, "speed_km_per_s": 3.3, "lifetime_ps": 45, "percent_of_heat": 2.1}, {"branch": 2, "at": "q = (1/21, 0, 0)", "equivalent_wavevectors": 6, "frequency_cm-1": 8, "speed_km_per_s": 1.8, "lifetime_ps": 130, "percent_of_heat": 1.9}, {"branch": 3, "at": "q = (1/21, 0, 1/13)", "equivalent_wavevectors": 6, "frequency_cm-1": 16, "speed_km_per_s": 3.1, "lifetime_ps": 55, "percent_of_heat": 1.9}, {"branch": 3, "at": "q = (0, 0, 1/13)", "equivalent_wavevectors": 2, "frequency_cm-1": 8, "speed_km_per_s": 2.1, "lifetime_ps": 320, "percent_of_heat": 1.8}, {"branch": 2, "at": "q = (0, 1/21, 1/13)", "equivalent_wavevectors": 6, "frequency_cm-1": 9, "speed_km_per_s": 1.7, "lifetime_ps": 120, "percent_of_heat": 1.2}, {"branch": 1, "at": "q = (0, 1/21, 1/13)", "equivalent_wavevectors": 6, "frequency_cm-1": 9, "speed_km_per_s": 1.6, "lifetime_ps": 120, "percent_of_heat": 1.1}, {"branch": 3, "at": "q = (0, 1/21, 1/13)", "equivalent_wavevectors": 6, "frequency_cm-1": 16, "speed_km_per_s": 3.1, "lifetime_ps": 26, "percent_of_heat": 0.9}, {"branch": 3, "at": "q = (1/21, 1/21, 1/13)", "equivalent_wavevectors": 12, "frequency_cm-1": 26, "speed_km_per_s": 3.1, "lifetime_ps": 15, "percent_of_heat": 0.8}], "heat_capacity_weighted_anharmonic_linewidth_percent_of_frequency": 3.7, "cubic_forces_at_classical_thermal_displacements_percent_of_harmonic": 22, "four_phonon_percent_of_heat_carrying_phonons_scattering": 9, "tunnelling_percent_of_conductivity": 3}, "structure": {"cell": {"a": 4.039, "c": 6.642}, "sites": [["Co", "1a", 0, 0, 0], ["I", "2d", "1/3", "2/3", 0.2357]], "relaxed_in": "r²SCAN+U+rVV10 (U = 2.3 eV on Co)", "starting_structure": "a calculated one from the Materials Project"}, "ground_state": {"method": "r²SCAN+U+rVV10", "program": "dft", "energy_above_hull_meV_per_atom": 0, "magnetic_order": "antiferromagnetic"}, "notes_on_the_results": {"notes": ["The conductivity would be 11% higher without four-phonon scattering, and 6% lower in the relaxation-time approximation.", "Our own correction for the longest sound waves, which phono3py's mesh samples poorly, gives 5% of the conductivity.", "The grains' walls are taken to scatter every phonon. The conductivity in grains includes 0.06 W/(m K) of tunnelling, which was calculated again with the walls' scattering added to the modes' widths. The values by axis within one grain include tunnelling.", "By the fitted force constants, the lowest optical mode at Γ is 70 cm⁻¹, moving the atoms mostly perpendicular to c, with 100% of its kinetic energy on I; and the lowest mode of the waves that double the cell, at A, is 18 cm⁻¹, moving the atoms mostly perpendicular to c, with 80% of its kinetic energy on I and 20% on Co. Under 40 cm⁻¹ the fit can be off by tens of cm⁻¹, and can hide a weak instability. A mode can be low because its atoms are heavy, so these shares needn't show which atom is held most loosely.", "A separate calculation of its harmonic spectrum, by frozen waves, found no imaginary mode at its own wavevectors."]}, "run_times": {"this_property": ["Drawing of randomly displaced supercells: 1 s on 4 vCPUs (AMD EPYC).", "r²SCAN+U+rVV10 single point, 58 runs (spin-polarised): from 19 s to 1.8 min (both of those: 30 atoms, 3 k-points) on 16 vCPUs, summing to 33 min.", "r²SCAN+U+rVV10 single point, 38 runs (spin-polarised): from 25 s (18 atoms, 4 k-points) to 77 s (24 atoms, 4 k-points) on 4 vCPUs (AMD EPYC), summing to 32 min.", "PBEsol+U single point, 4 runs (6 atoms, spin-polarised): from 6 s to 8 s (both of those: 72 k-points) on 4 vCPUs (AMD EPYC), summing to 26 s.", "PBEsol+U search for the lowest filling of the orbitals, 2 runs (6 atoms, 36 k-points, spin-polarised, light settings): 5 to 13 s each on 4 vCPUs (AMD EPYC).", "PBEsol+U relaxation, 2 runs (6 atoms, spin-polarised): 15 s (72 k-points, 7 steps) and 17 s (225 k-points, 4 steps) on 4 vCPUs (AMD EPYC).", "PBEsol+U single point with band energies, 4 runs (6 atoms, 225 k-points, spin-polarised): from 13 s (bands at 12 k-points) to 19 s (bands at 37 k-points) on 4 vCPUs (AMD EPYC), summing to 65 s.", "PBEsol+U DFPT permittivity and Born charges with their ground state (6 atoms, 144 k-points, further k-points of its own for the field's response, spin-polarised): 61 s on 16 vCPUs (AMD EPYC).", "phono3py and FourPhonon, phonon Boltzmann transport with three-phonon scattering and randomly sampled four-phonon processes, after a fit of force constants to given forces (3 atoms, 5,733 three-phonon q-points): 7.1 min on 16 vCPUs (AMD EPYC).", "Together these used 13 vCPU-hours."]}}